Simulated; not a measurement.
{"formula": "Zr2VPd4As4", "space_group": "Pm", "property": "altermagnetism and spin splitting", "method": {"name": "r²SCAN", "program": "dft", "known_error": "Its classing of a given order agreed with a second analysis for all 137 antiferromagnets in our tests, so it is as sure as the calculated order and structure."}, "notes": ["The remaining notes are on the crystal's structure and ground state.", "r²SCAN can give a metal moments that are too large, or that the real one lacks, and can choose the wrong order."], "caution": "The crystal's structure or ground state is in some doubt; see the notes after the results.", "structure": {"cell": {"a": 6.415, "b": 3.921, "c": 7.658, "beta": 90.62}, "sites": [["Zr", "1a", 0, 0, 0], ["Zr", "1b", 0.0835, 0.5, 0.3803], ["V", "1a", 0.5071, 0, 0.8659], ["Pd", "1a", 0.3974, 0, 0.2605], ["Pd", "1a", 0.9042, 0, 0.6314], ["Pd", "1b", 0.1845, 0.5, 0.7516], ["Pd", "1b", 0.6874, 0.5, 0.1248], ["As", "1a", 0.3221, 0, 0.5778], ["As", "1a", 0.7928, 0, 0.3165], ["As", "1b", 0.2954, 0.5, 0.062], ["As", "1b", 0.7543, 0.5, 0.8027]], "relaxed_in": "r²SCAN", "starting_structure": "a calculated one from the Open Quantum Materials Database"}, "values": {"is_altermagnet": false, "largest_spin_moment_within_a_sphere_μB": 1.75}, "ground_state": {"method": "r²SCAN", "program": "dft", "energy_above_hull_meV_per_atom": 29, "magnetic_order": "antiferromagnetic", "kind_of_order_is_decided_in_this_method": false}, "notes_on_the_results": {"notes": ["In the calculated order, spins are parallel out to 7.52 Å, and opposed in all of the V–V pairs at 7.66 Å and in none at 7.84 Å. The real crystal's pattern can be another.", "It isn't an altermagnet, since a translation takes one spin's atoms to the other's, which makes the two spins' bands the same at every k-point. None of the orders that were searched is one.", "The remaining notes are on the crystal's structure and ground state.", "The magnetic order is undecided, since the lowest states are too close to rank with confidence."]}}